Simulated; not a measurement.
{"formula": "LiPbP3O9", "space_group": "P-1", "property": "electric field gradients and quadrupole couplings", "method": {"name": "r²SCAN", "program": "dft", "known_error": "In our tests on 74 crystals, 83 quadrupole couplings of various elements lay typically 10% from the measured ones, and within 25% four times in five, though small ones can be far off."}, "notes": ["The gradients are for atoms at rest. Vzz is the tensor's principal value of largest size. A coupling is the size of eQVzz/h, for the isotope's tabulated quadrupole moment Q (Stone, IAEA, INDC(NDS)-0833, 2021). A site's number counts its element's sites in the structure's order.", "Spin–orbit coupling is left out, which can move the gradients at and beside Pb. In our tests it moved some heavy elements' by next to nothing, and Bi's in Bi₂Se₃ by over half.", "We haven't compared a gradient at Pb with measurement, so the known error doesn't cover it.", "The remaining notes are on the crystal's structure and ground state.", "The gap in r²SCAN is typically 20 to 30% too narrow, by our tests.", "With spin–orbit coupling a gap in r²SCAN is usually too narrow, so it needn't be nearer the real one than the gap without."], "structure": {"cell": {"a": 6.793, "b": 7.267, "c": 7.432, "alpha": 83.64, "beta": 79.53, "gamma": 82.07}, "sites": [["Li", "2i", 0.04, 0.1739, 0.1724], ["Pb", "2i", 0.4754, 0.7699, 0.8476], ["P", "2i", 0.0857, 0.6132, 0.2163], ["P", "2i", 0.2664, 0.842, 0.4395], ["P", "2i", 0.3489, 0.2808, 0.7719], ["O", "2i", 0.1262, 0.7464, 0.0491], ["O", "2i", 0.1415, 0.4098, 0.2027], ["O", "2i", 0.1494, 0.3517, 0.6924], ["O", "2i", 0.18, 0.6675, 0.3829], ["O", "2i", 0.2047, 0.8498, 0.6417], ["O", "2i", 0.233, 0.0095, 0.3103], ["O", "2i", 0.3243, 0.1138, 0.908], ["O", "2i", 0.4332, 0.4334, 0.8417], ["O", "2i", 0.4922, 0.2255, 0.5839]], "relaxed_in": "r²SCAN", "starting_structure": "a measured one from the Crystallography Open Database"}, "values": {"sites": {"Li": {"Vzz_1e21_V_per_m2": -0.075, "asymmetry": 0.33, "Vzz_axis": "at 74° to its shortest bond (to O)", "isotope": "7Li", "quadrupole_coupling_size_MHz": 0.073, "highest_NQR_line_MHz": 0.037}, "Pb": {"Vzz_1e21_V_per_m2": 9.98, "asymmetry": 0.2}, "P1": {"Vzz_1e21_V_per_m2": -7.96, "asymmetry": 0.52}, "P2": {"Vzz_1e21_V_per_m2": -8.17, "asymmetry": 0.55}, "P3": {"Vzz_1e21_V_per_m2": -6.04, "asymmetry": 0.45}, "O1": {"Vzz_1e21_V_per_m2": 8.4, "asymmetry": 0.41, "isotope": "17O", "quadrupole_coupling_size_MHz": 5.2, "highest_NQR_line_MHz": 1.51}, "O2": {"Vzz_1e21_V_per_m2": 8.49, "asymmetry": 0.3, "isotope": "17O", "quadrupole_coupling_size_MHz": 5.25, "highest_NQR_line_MHz": 1.55}, "O3": {"Vzz_1e21_V_per_m2": 13.7, "asymmetry": 0.42, "isotope": "17O", "quadrupole_coupling_size_MHz": 8.46, "highest_NQR_line_MHz": 2.46}, "O4": {"Vzz_1e21_V_per_m2": 14.3, "asymmetry": 0.23, "isotope": "17O", "quadrupole_coupling_size_MHz": 8.85, "highest_NQR_line_MHz": 2.63}, "O5": {"Vzz_1e21_V_per_m2": 8.39, "asymmetry": 0.24, "isotope": "17O", "quadrupole_coupling_size_MHz": 5.19, "highest_NQR_line_MHz": 1.54}, "O6": {"Vzz_1e21_V_per_m2": 8.05, "asymmetry": 0.21, "isotope": "17O", "quadrupole_coupling_size_MHz": 4.98, "highest_NQR_line_MHz": 1.48}, "O7": {"Vzz_1e21_V_per_m2": 7.54, "asymmetry": 0.18, "isotope": "17O", "quadrupole_coupling_size_MHz": 4.66, "highest_NQR_line_MHz": 1.39}, "O8": {"Vzz_1e21_V_per_m2": 8.18, "asymmetry": 0.34, "isotope": "17O", "quadrupole_coupling_size_MHz": 5.06, "highest_NQR_line_MHz": 1.48}, "O9": {"Vzz_1e21_V_per_m2": 12.4, "asymmetry": 0.61, "isotope": "17O", "quadrupole_coupling_size_MHz": 7.68, "highest_NQR_line_MHz": 2.17}}}, "ground_state": {"method": "r²SCAN", "program": "dft", "energy_above_hull_meV_per_atom": 1, "magnetic_order": "none"}, "run_times": {"this_property": ["r²SCAN single point with electric field gradients (28 atoms, 120 k-points): 17 s on 16 vCPUs (AMD EPYC)."]}}